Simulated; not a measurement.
{"formula": "Ag3CrBr2F6", "space_group": "P-1", "property": "plasma frequency and Fermi velocity", "method": {"name": "r²SCAN+U (U = 1 eV on Cr)", "program": "The DFT code and BoltzTraP2 26.3.1", "known_error": "In our tests on 28 metals, its plasma frequencies missed the measured ones by 13% in the median and were mostly too high, most of all in the magnets Fe and FeSn, at 1.7 and 2.6 times the measured."}, "notes": ["BoltzTraP2 interpolated the bands from 772 irreducible k-points. The sums over the Fermi surface are at 300 K, without spin–orbit coupling. The plasma frequency is Drude's, unscreened. All electrons are taken to have one mean free path λ, which isn't calculated. Correlations that make electrons heavier are left out.", "These figures depend on the U, and this method can leave a real Mott insulator metallic.", "These are the figures of the magnetic order that is given, and can change much with that order.", "The remaining notes are on the crystal's structure and ground state.", "r²SCAN+U can choose the wrong magnetic order, or give one to a crystal that really has none.", "With a U, an order of the d orbitals can distort a crystal far more than it really does."], "caution": "The crystal's structure or ground state is in some doubt; see the notes after the results.", "values": {"plasma_frequency_eV": 1.02, "rms_fermi_velocity_1e5_m_per_s": 1.62, "resistivity_times_mean_free_path_1e-16_ohm_m2": 81.7, "lowest_plasma_frequency_eV": 0.7, "highest_plasma_frequency_eV": 1.3, "resistivity_times_mean_free_path_along_best_axis_1e-16_ohm_m2": 53.2, "resistivity_times_mean_free_path_along_worst_axis_1e-16_ohm_m2": 165}, "structure": {"cell": {"a": 4.955, "b": 6.268, "c": 7.142, "alpha": 64.63, "beta": 86.85, "gamma": 87.81}, "sites": [["Ag", "1a", 0, 0, 0], ["Ag", "1c", 0, 0.5, 0], ["Ag", "1f", 0.5, 0, 0.5], ["Cr", "1g", 0, 0.5, 0.5], ["Br", "2i", 0.3765, 0.1877, 0.1169], ["F", "2i", 0.2009, 0.2135, 0.6194], ["F", "2i", 0.2007, 0.6369, 0.6261], ["F", "2i", 0.2184, 0.6116, 0.2678]], "relaxed_in": "r²SCAN+U (U = 1 eV on Cr)", "starting_structure": "a calculated one from the Alexandria database"}, "ground_state": {"method": "r²SCAN+U", "program": "dft", "energy_above_hull_meV_per_atom": 24, "magnetic_order": "antiferromagnetic"}, "notes_on_the_results": {"notes": ["The plasma frequency is 1.30 eV at 18° from [101], 0.98 at 16° from [1−10] and 0.70 at 20° from [11−1], with a root mean square of 1.02. On their own k-mesh, these sums have 0.25 states per eV and atom at the Fermi level.", "The resistivity times λ is 53.2 × 10⁻¹⁶ Ω m² at 22° from [101], 84.4 at 16° from [1−1−1] and 165 at 24° from [11−1], with a harmonic mean of 81.7.", "The remaining notes are on the crystal's structure and ground state.", "The crystal's relaxation began in space group C2/m with 12 atoms in the primitive cell, and didn't keep that symmetry.", "Against the structure on which the magnetic orders were first compared, the lowest one's relaxation strains the crystal by up to 3.9% and shifts atoms by up to 0.10 Å.", "The crystal comes out as a metal with its U, which suits insulators: a U favours moments, and an order of charges or orbitals that would open a gap can be missed."]}, "run_times": {"this_property": ["r²SCAN+U single point with band energies, 9 runs (24 atoms, 288 k-points, spin-polarised): from 1.7 min (bands at 257 k-points) to 5.5 min (bands at 160 k-points) on 16 vCPUs, summing to 33 min.", "BoltzTraP2, band interpolation and Boltzmann transport, 3 runs (24 atoms, 14 bands): from 3 s (106 irreducible k-points) to 5 s (772 irreducible k-points) on 4 vCPUs (AMD EPYC), summing to 12 s.", "Together these used 8.8 vCPU-hours."]}}